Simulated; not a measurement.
{"formula": "Ba3YMo2O9", "space_group": "C2/m", "property": "a calculation that gave no result", "of": {"calculation": "the spins' linear response", "settings": {"transition": "Néel", "functional": "r2SCAN"}}, "method": {"name": "the spins' linear response, for the crystal as relaxed in r²SCAN+U (U = 2.7 eV on Mo)", "program": "dft"}, "notes": ["The remaining notes are on the crystal's structure and ground state.", "A U works against bonds between atoms of Mo or W, and favours moments in their place. There are such bonds in this crystal, whose energy above the hull may therefore be much too high, unless the competing phases have them too.", "The gap in r²SCAN+U may be too narrow, but a U on Mo or W can also open a gap in a crystal that is really a metal.", "r²SCAN+U can choose the wrong magnetic order, or give one to a crystal that really has none.", "With a U, an order of the d orbitals can distort a crystal far more than it really does."], "structure": {"cell": {"a": 10.409, "b": 5.952, "c": 14.449, "beta": 90.11}, "sites": [["Ba", "4i", 0.0025, 0, 0.2527], ["Ba", "4i", 0.3323, 0, 0.5976], ["Ba", "4i", 0.3324, 0, 0.8993], ["Y", "2a", 0, 0, 0], ["Y", "2c", 0, 0, 0.5], ["Mo", "4i", 0.3335, 0, 0.3366], ["Mo", "4i", 0.3342, 0, 0.1614], ["O", "4i", 0.1711, 0, 0.4095], ["O", "4i", 0.175, 0, 0.0901], ["O", "4i", 0.4923, 0, 0.2425], ["O", "8j", 0.0861, 0.2633, 0.5904], ["O", "8j", 0.0901, 0.262, 0.9114], ["O", "8j", 0.2472, 0.2646, 0.7542]], "relaxed_in": "r²SCAN+U (U = 2.7 eV on Mo)", "starting_structure": "a guess, made by putting other elements into another crystal's structure, and relaxing or resizing it with learned potentials"}, "ground_state": {"method": "r²SCAN+U", "program": "dft", "energy_above_hull_meV_per_atom": 40, "magnetic_order": "antiferromagnetic"}, "notes_on_the_results": {"notes": ["The calculation in r²SCAN gave no ordering temperature. The response leaves out the U with which the crystal was relaxed. In this calculation its electrons settled in a metallic state, which is probably not their lowest, so there are no values.", "The remaining notes are on the crystal's structure and ground state.", "The crystal's structure is within 0.1 Å of space group P-3m1.", "The crystal's relaxation began in space group P6_3/mmc with 30 atoms in the primitive cell, and didn't keep that symmetry."]}, "run_times": {"this_calculation": ["r²SCAN single point (60 atoms, 25 k-points, spin-polarised, light settings): 87 s on 16 vCPUs (Intel Xeon)."]}}